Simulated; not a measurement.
{"formula": "NiSiSb", "space_group": "P2_1/c", "property": "optical response and colour of a metal", "method": {"name": "r²SCAN", "program": "dft", "known_error": "In our tests on 21 metals, its reflectance near 633 nm missed the measured one by 4 percentage points in the median, but by 19 to 28 in copper, TiN and AuAl₂, and in an earlier test by 38 in VN."}, "notes": ["The spectrum is that of independent particles, without local fields or spin–orbit coupling. The free electrons' damping isn't calculated, but taken as 0.1 eV. The transitions between bands are smeared by 0.1 eV, and their lifetimes, which would smooth peaks and dips, are left out.", "A reflectance is a flat surface's at normal incidence, and the colour is that of its mirror reflection in daylight. They and ε are means over polarisations. The film is free-standing and has that mean ε, and the sunlight is AM1.5G. The sphere is far smaller than the wavelength, and a value for a range is a mean over photon energy.", "The lowest plasmon is taken as the first energy at which ε₁ rises through zero with an ε₂ under 2, or under 5 if that zero is sharp. The strongest peak of energy loss can lie far higher. Over 8 eV ε₁ often grazes zero, so the plasmon can be many eV wide, and another zero could have counted. Its energy hasn't been tested against measurement."], "caution": "The crystal's structure or ground state is in some doubt; see the notes after the results.", "structure": {"cell": {"a": 6.242, "b": 6.098, "c": 6.215, "beta": 119.95}, "sites": [["Ni", "4e", 0.21, 0.0116, -0.0032], ["Si", "4e", 0.1475, 0.1485, 0.3078], ["Sb", "4e", 0.3412, 0.6228, 0.1884]], "relaxed_in": "r²SCAN", "starting_structure": "a guess, made by putting other elements into a known structure and scaling its cell"}, "values": {"unscreened_plasma_energy_of_free_electrons_eV": 1.89, "least_unscreened_plasma_energy_over_polarisations_eV": 1.67, "polarisation_of_plasmon_and_onset": "in the direction in which the crystal conducts best", "lowest_plasmon_eV": 18.14, "interband_onset_eV": null, "reflectance_percent": {"450 nm": 62, "550 nm": 59, "633 nm": 60, "650 nm": 60}, "permittivity_at_633_nm": {"ε1": 13, "ε2": 39}, "interband_ε2": {"0.5 eV": 15, "0.75 eV": 18, "1 eV": 23, "1.25 eV": 29, "1.5 eV": 35, "2 eV": 38, "3 eV": 28, "5 eV": 10}, "colour_CIELAB": {"L*": 82, "a*": 1, "b*": -2, "C*": 2}, "sunlight_absorbed_by_an_opaque_piece_percent": 41, "daylight_through_a_10_nm_film_percent": 11, "width_of_hyperbolic_range_eV": 0.0, "absorption_of_a_small_sphere_in_water_um2_per_um3": {"400 to 700 nm": 7.3, "700 to 1350 nm": 2.0}, "mean_interband_ε2_from_800_to_2500_nm": 25}, "ground_state": {"method": "r²SCAN", "program": "dft", "energy_above_hull_meV_per_atom": 181, "magnetic_order": "none"}, "notes_on_the_results": {"notes": ["The free electrons' plasma energy is 1.89 eV (2.0 at 20° from a, 1.9 along b and 1.7 at 50° from c). The plasmon is given for light polarised in the direction in which the crystal conducts best. That polarisation's ε₁ first rises through zero at 0.31 eV, but with an ε₂ of 16 that is too damped to count as a plasmon. The lowest zero that is sharp, or has little loss, is the plasmon at 18.14 eV.", "Up to 8 eV, the mean ε₂ of the transitions between bands has a local peak of 42 at 1.8 eV. For light polarised in the direction in which the crystal conducts best, the ε₂ of the transitions between bands is already over 1 at 0.3 eV, the lowest energy that is looked at, so no onset is given. A clear window, in which it stays under 1 just above the plasmon, is looked for only where the plasmon lies under 5 eV.", "At 633 nm, depending on the polarisation, the reflectance runs from 57 to 63%, a contrast of 6 points.", "The absorption of a small sphere of it in water has no strong, clear peak between 0.5 and 5 eV, but rises to 48 μm² per μm³ by 5 eV. The sphere's plasmon needs ε₁ near −3.5 and a small ε₂.", "From 2.42 eV to 2.92 eV, ε₁ is negative for one polarisation and positive for another. But to count as hyperbolic it has to be larger in size than ε₂ in both, and no such range is 0.05 eV wide. Within that stretch it comes nearest at 2.75 eV, where ε is −4.7 + 31i along b and 5.7 + 35i nearly perpendicular to the ab plane.", "The remaining notes are on the crystal's structure and ground state.", "Another structure of this formula, one built by analogy with a form of PtSiSb, in space group Pbca, lies 12 meV per atom below the crystal."]}, "run_times": {"this_property": ["r²SCAN single point with independent-particle optics (12 atoms, 288 k-points, 157 bands, k·p interpolation between the k-points): 69 s on 16 vCPUs (AMD EPYC)."]}}